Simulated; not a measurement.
{"film": "amorphous In–Zn oxide (In:Zn = 1:2)", "defect": "two H in an oxygen vacancy", "method": "Plane-wave PAW DFT in VASP 6.6.1, with the potentials In_d, Ga_d_GW, Zn, O and H, at 450 eV, in a periodic amorphous cell of about 72 metal atoms, made self-consistent at the one k-point (¼, ¼, ¼). Each run begins with a rough one in PBEsol, which in a charged cell gives a BRMIX warning, as it starts from neutral atoms. Every run is a single point at a structure that r²SCAN relaxed in our DFT code, in a cell that a learned potential had quenched. A defect's structure is a minimum from a search about one site. It needn't be the lowest there, nor its charge the stable one. The cell has one defect for about 100 O, and a uniform background cancels any charge. Its O are matched to the perfect film's by the least movement, which also names any vacant site, and a distance from the defect is from the nearest of that site and its H. r²SCAN and LAK are meta-GGAs, and HSE06 is a screened hybrid. A hyperfine coupling, as ESR or ENDOR sees it, is between the cell's one unpaired electron and a nucleus, with the atoms at rest, scalar relativity and no spin–orbit coupling. It has an isotropic (Fermi contact) part and a dipolar one, and its principal values include both. The core's polarisation is included for O, and left out for the metals. The nuclear g-factors are 5.586 for ¹H, −0.758 for ¹⁷O, 1.231 for ¹¹⁵In, 1.344 for ⁶⁹Ga and 0.350 for ⁶⁷Zn, from PySCF's table. An atom's spin is that within its own sphere, so the atoms' spins add up to less than one, and H's small sphere holds only about 37% of a neutral H atom's. The spread is the share of the atoms over which the spin lies, by the participation ratio of their spins' sizes. The pattern's standard deviation is that in field of all the ESR lines together, resolved splittings included, from the couplings of all the cell's In, Ga and H, taken as those isotopes, over all directions, at a g of 2 and in a much greater field. It isn't one line's width, and where one nucleus gives most of it, ESR may see separate lines. In, Ga and Zn count as bonded to O within 2.65, 2.35 and 2.5 Å, and to H within 2.45, 2.2 and 2.25, and H to O within 1.3.", "film's_making": "The film is modelled by 7 cubic, periodic and stoichiometric cells of 156 atoms, with no surface and no hydrogen of their own. A learned potential cooled each from a melt, at 10 K/ps from 1,900 to 700 K, at no pressure. 1 more of this film's cells was dropped for beginning to crystallise. r²SCAN relaxed the cells to zero pressure, though a cube keeps a shear stress of about 1 GPa, and aged them: it put a vacancy (neutral, and +2) or a proton at each O, or a hydride beside each metal atom, relaxed, undid that and relaxed again, and kept any form that was over 0.04 eV lower with no O–O or metal–metal bond. A wider search can still find lower ones. A sputtered or ALD film isn't made so, and its structure may differ.", "known_errors": "Such a form is almost never the stable one, and many sites have none. Of about 2,100, 99% lay over the mean of the two neighbouring charges in HSE06, and a neutral H atom by 1.7 to 3.2 eV. In eight small radicals in r²SCAN, each element's largest principal values were on average within 3% of those of PySCF with all electrons. In another, whose spin lies in a p orbital of O, r²SCAN's isotropic part there was 50% too large, and HSE06's 4%. At a Zn with spin in its d shell, the core's term that is left out can exceed the isotropic coupling. In six defects' cells in r²SCAN, four k-points moved the largest isotropic coupling by at most 3%, though in three the gap closed, so a larger cell, which wasn't tried, might not hold the electron so. LAK's and HSE06's values are at r²SCAN's structure, and would differ at their own. No second code has repeated a film.", "lab_check": "Against the largest principal values at ten nuclei, of interstitial Zn in ZnSe, H in CaF₂, muonium in MgO and the radicals ZnH, GaO and InO, HSE06's median miss was 5%, with eight within 30%, which passes our bars of 15% and three quarters. r²SCAN's was 5%, and LAK's 6%. But the only Ga and In among them, in GaO and InO, were 46 and 68% too small in HSE06, 30 and 44% in r²SCAN, and 10 and 12% in LAK. We found no measured coupling of a vacancy, or in a film.", "series": "Hyperfine couplings: pairs of H in oxygen vacancies in amorphous In–Zn oxide (In:Zn = 1:2)", "cell": {"name": "cell 1, site 154", "atoms_with_no_defect": "In24 Zn48 O84", "side_Å": 12.46, "film's_density_g/cm³": 6.17}, "charge": "+1", "hydrogen_is": "two H on metals", "metals_about_the_vacant_site_in_the_perfect_film": "In2Zn2", "electrons": "one fewer than O²⁻, OH⁻, H⁻ and H₂ need, as with a neutral H atom or a hole on O", "energy_over_the_mean_of_the_two_neighbouring_charges'_forms_in_HSE06_in_dft,_which_is_positive_if_this_form_is_never_the_stable_one_eV": 1.9, "spin's_spread": {"r²SCAN": 0.054, "LAK": 0.055, "HSE06": 0.045}, "atom_with_the_most_spin_in_its_sphere": {"r²SCAN": "H 155", "LAK": "H 155", "HSE06": "H 155"}, "nuclei,_which_are_any_H_and_the_atoms_with_the_most_spin_or_contact_density": [{"nucleus": "¹H of atom 155", "neighbours_(and_how_many_O_each_metal_has)": "Zn at 1.76 Å (4 O), Zn at 1.77 Å (5 O); nearest O at 2.29 and 2.39 Å", "spin_in_s,_p_and_d": {"r²SCAN": "0.197 0.000 0.000", "LAK": "0.196 0.000 0.000", "HSE06": "0.231 0.000 0.000"}, "isotropic_coupling_MHz": {"r²SCAN": 767, "LAK": 756, "HSE06": 881}, "principal_values_MHz": {"r²SCAN": [765, 767, 769], "LAK": [754, 756, 757], "HSE06": [878, 881, 883]}}, {"nucleus": "¹H of atom 156", "neighbours_(and_how_many_O_each_metal_has)": "Zn at 1.82 Å (3 O), In at 1.95 Å (4 O), In at 2.17 Å (5 O); nearest O at 2.73 and 2.76 Å", "spin_in_s,_p_and_d": {"r²SCAN": "0.006 0.000 0.000", "LAK": "0.005 0.000 0.000", "HSE06": "0.005 0.000 0.000"}, "isotropic_coupling_MHz": {"r²SCAN": 23.0, "LAK": 20.7, "HSE06": 20.3}, "principal_values_MHz": {"r²SCAN": [20.1, 21.0, 27.9], "LAK": [17.9, 18.8, 25.5], "HSE06": [17.0, 17.9, 25.9]}}, {"nucleus": "¹⁷O of atom 92", "neighbours_(and_how_many_O_each_metal_has)": "Zn at 2.00 Å (4 O), Zn at 2.04 Å (5 O), In at 2.10 Å (4 O), In at 2.24 Å (6 O); H at 2.29 Å", "from_the_defect_Å": 2.29, "in_the_perfect_film": "Zn at 1.97 Å (4 O), Zn at 2.04 Å (5 O), In at 2.13 Å (5 O), In at 2.20 Å (6 O)", "moved_from_there_Å": 0.12, "spin_in_s,_p_and_d": {"r²SCAN": "0.005 0.101 0.000", "LAK": "0.005 0.106 0.000", "HSE06": "0.005 0.105 0.000"}, "isotropic_coupling_MHz": {"r²SCAN": -38.4, "HSE06": -36.5}, "principal_values_MHz": {"r²SCAN": [-19.0, -19.4, -76.9], "LAK": [-24.5, -25.0, -81.5], "HSE06": [-16.1, -16.5, -76.8]}}, {"nucleus": "¹⁷O of atom 126", "neighbours_(and_how_many_O_each_metal_has)": "Zn at 2.05 Å (4 O), In at 2.12 Å (5 O), In at 2.12 Å (6 O), Zn at 2.16 Å (5 O)", "from_the_defect_Å": 2.39, "in_the_perfect_film": "Zn at 2.02 Å (5 O), Zn at 2.05 Å (4 O), In at 2.14 Å (5 O), In at 2.14 Å (6 O)", "moved_from_there_Å": 0.27, "spin_in_s,_p_and_d": {"r²SCAN": "0.004 0.086 0.000", "LAK": "0.004 0.088 0.000", "HSE06": "0.004 0.091 0.000"}, "isotropic_coupling_MHz": {"r²SCAN": -29.0, "HSE06": -27.4}, "principal_values_MHz": {"r²SCAN": [-12.5, -12.6, -61.8], "LAK": [-16.6, -16.8, -63.7], "HSE06": [-9.7, -9.8, -62.6]}}, {"nucleus": "⁶⁷Zn of atom 45", "neighbours": "O at 1.96, 2.00, 2.00 and 2.02 Å; H at 1.76 Å; nearest metal Zn at 2.88 Å", "from_the_defect_Å": 1.76, "in_the_perfect_film": "O at 1.95, 1.96, 1.97 and 2.00 Å; nearest metal Zn at 2.81 Å", "moved_from_there_Å": 0.19, "spin_in_s,_p_and_d": {"r²SCAN": "-0.008 -0.002 0.075", "LAK": "-0.008 -0.004 0.081", "HSE06": "-0.008 0.000 0.065"}, "isotropic_coupling_MHz": {"r²SCAN": -35.5, "LAK": -35.6, "HSE06": -37.4}, "principal_values_MHz": {"r²SCAN": [-18.4, -38.1, -50.0], "LAK": [-17.6, -38.2, -51.0], "HSE06": [-20.9, -40.6, -50.6]}}, {"nucleus": "⁶⁷Zn of atom 65", "neighbours": "O at 2.00, 2.02, 2.16, 2.25 and 2.25 Å; H at 1.77 Å; nearest metal Zn at 2.88 Å", "from_the_defect_Å": 1.77, "in_the_perfect_film": "O at 1.96, 2.02, 2.03, 2.20 and 2.32 Å; nearest metal Zn at 3.13 Å", "moved_from_there_Å": 0.11, "spin_in_s,_p_and_d": {"r²SCAN": "-0.004 0.003 0.061", "LAK": "-0.005 0.002 0.064", "HSE06": "-0.004 0.005 0.052"}, "isotropic_coupling_MHz": {"r²SCAN": -21.3, "LAK": -20.5, "HSE06": -21.2}, "principal_values_MHz": {"r²SCAN": [-6.1, -23.8, -34.1], "LAK": [-4.8, -22.9, -33.8], "HSE06": [-6.1, -24.8, -32.8]}}, {"nucleus": "¹¹⁵In of atom 16", "neighbours": "O at 2.04, 2.12, 2.16, 2.19 and 2.20 Å; nearest metal Zn at 3.03 Å", "from_the_defect_Å": 3.57, "in_the_perfect_film": "O at 2.05, 2.14, 2.14, 2.20 and 2.23 Å; nearest metal Zn at 3.05 Å", "moved_from_there_Å": 0.14, "spin_in_s,_p_and_d": {"r²SCAN": "-0.001 -0.001 0.001", "LAK": "-0.002 -0.002 0.001", "HSE06": "-0.001 -0.001 0.001"}, "isotropic_coupling_MHz": {"r²SCAN": -36.3, "LAK": -41.9, "HSE06": -36.9}, "principal_values_MHz": {"r²SCAN": [-35.8, -36.4, -36.7], "LAK": [-41.4, -41.9, -42.3], "HSE06": [-36.3, -37.0, -37.3]}}, {"nucleus": "¹¹⁵In of atom 14", "neighbours": "O at 2.08, 2.10, 2.11 and 2.17 Å; H at 1.95 Å; nearest metal Zn at 2.98 Å", "from_the_defect_Å": 1.95, "in_the_perfect_film": "O at 2.09, 2.09, 2.13, 2.13 and 2.18 Å; nearest metal Zn at 2.99 Å", "moved_from_there_Å": 0.09, "spin_in_s,_p_and_d": {"r²SCAN": "-0.001 0.001 0.001", "LAK": "-0.002 0.000 0.001", "HSE06": "-0.001 0.001 0.001"}, "isotropic_coupling_MHz": {"r²SCAN": -36.5, "LAK": -39.5, "HSE06": -36.8}, "principal_values_MHz": {"r²SCAN": [-32.0, -38.6, -39.0], "LAK": [-35.0, -41.5, -41.9], "HSE06": [-32.2, -39.0, -39.1]}}], "ESR_pattern's_standard_deviation_mT": {"whole": {"r²SCAN": 15.4, "LAK": 15.5, "HSE06": 17.3}, "without_the_nucleus_that_adds_most": {"r²SCAN": 7.0, "LAK": 7.6, "HSE06": 7.3}}, "run_times": ["r²SCAN single point with spin, and hyperfine couplings, in VASP (157 atoms): 2,550 s on 16 vCPUs (AMD EPYC).", "LAK single point with spin, and hyperfine couplings, in VASP (157 atoms): 1,429 s on 16 vCPUs (Intel Xeon).", "HSE06 single point with spin, and hyperfine couplings, in VASP (157 atoms): 3,021 s on 32 vCPUs (Intel Xeon)."]}